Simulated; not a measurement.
{"formula": "BaMgNiGa2", "space_group": "P4/mmm", "property": "electric field gradients and quadrupole couplings", "method": {"name": "r²SCAN", "program": "our DFT code", "known_error": "In our tests on 74 crystals, 83 quadrupole couplings of various elements lay typically 10% from the measured ones, and within 25% four times in five, though small ones can be far off."}, "notes": ["The gradients are for atoms at rest. Vzz is the tensor's principal value of largest size. A coupling is the size of eQVzz/h, for the isotope's tabulated quadrupole moment Q (Stone, IAEA, INDC(NDS)-0833, 2021).", "The gradient at Ni is less sure than the known error says. In our repeats of gradients over 0.3 × 10²¹ V/m² that passed our other checks, our DFT code's and VASP's sizes differed by over a quarter at 17 of 48 sites of Ni and 12 of 44 of Ir, against 4% of all others."], "caution": "Some of these results are doubtful; see the notes after them.", "structure": {"cell": {"a": 4.714, "c": 4.917}, "sites": [["Ba", "1a", 0, 0, 0], ["Mg", "1c", 0.5, 0.5, 0], ["Ni", "1d", 0.5, 0.5, 0.5], ["Ga", "2e", 0, 0.5, 0.5]], "relaxed_in": "r²SCAN", "starting_structure": "a calculated one from the Alexandria database"}, "values": {"sites": {"Ba": {"Vzz_1e21_V_per_m2": -3.82, "asymmetry": 0.0, "isotope": "137Ba", "quadrupole_coupling_size_MHz": 21.8, "highest_NQR_line_MHz": 10.9}, "Mg": {"Vzz_1e21_V_per_m2": -3.49, "asymmetry": 0.0, "isotope": "25Mg", "quadrupole_coupling_size_MHz": 16.8, "highest_NQR_line_MHz": 5.04}, "Ni": {"Vzz_1e21_V_per_m2": -0.87, "asymmetry": 0.0, "isotope": "61Ni", "quadrupole_coupling_size_MHz": 3.4, "highest_NQR_line_MHz": 1.7}, "Ga": {"Vzz_1e21_V_per_m2": -13.3, "asymmetry": 0.42, "Vzz_axis": "at right angles to c (towards a neighbouring Ni)", "isotope": "69Ga", "quadrupole_coupling_size_MHz": 55.0, "highest_NQR_line_MHz": 28.3}}}, "ground_state": {"method": "r²SCAN", "program": "our DFT code", "energy_above_hull_meV_per_atom": 128, "magnetic_order": "none"}, "notes_on_the_results": {"notes": ["By Löwdin's projections, Ga's p orbital along the axis of Vzz holds 0.91 electrons, and the two across it 0.68 each on average. These counts move charge from anions to cations, so they compare only between sites with like neighbours, and to about 0.03 electron. In our tests such counts followed large changes of a gradient, but not always those of about 10%.", "At Ba, Mg and Ni, a coarser mesh of k-points may change the gradient by up to a quarter, or by 0.04 × 10²¹ V/m² where it is small."]}, "run_times": {"this_property": ["Our DFT code, r²SCAN single point with electric field gradients, 2 runs (5 atoms): 35 s (1,694 k-points) and 52 s (3,456 k-points) on 4 vCPUs (Intel Xeon).", "Our DFT code, r²SCAN single point (5 atoms, 810 k-points): 23 s on 4 vCPUs (Intel Xeon).", "Together these used 7.3 vCPU-minutes."]}}